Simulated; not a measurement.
{"formula": "BiCuPdSe3", "space_group": "P2_12_12_1", "property": "point defect", "of": {"defect": "Sn on Bi's site"}, "method": {"name": "HSE06 supercell at one k-point, with the atoms held where r²SCAN left them after a search in PBEsol, and corrected for its size", "program": "VASP 6.6.1, with our DFT code for the band gap and the permittivities, our DFT code for the step to the valence-band top, and pydefect 0.10.1 for the correction", "known_error": "Twenty donors' levels were 0.13 eV from measured ones on average, but the eight deeper than 0.1 eV were 0.3 off and the worst 1.2. Any check of this hybrid's levels against measurement, here or in the notes, used r²SCAN's step from the supercell's highest filled level to the valence-band top. None was repeated with the hybrid's own step, which is used here. That step is calculated in our DFT code, and is taken to be the same in VASP."}, "notes": ["Charges from +1 to −1 were calculated, in a supercell of 48 atoms whose images lie 9.5 Å apart. There, at one mean-value k-point, away from Γ, VASP relaxed eight defect structures with PBEsol, and then, with r²SCAN, the best at each charge that the defect held. A relaxation stops, often at its first step in the second functional, once it is predicted to gain under 4 meV more in the first or 8 meV in the second, and that gain is counted. One that runs out of steps may have up to 50 meV left. The size correction (after Kumagai and Oba) uses a static permittivity of 29 to 35 by axis, from our DFT code's perturbation theory with r²SCAN. That functional gives this crystal a direct gap of only 0.53 eV, so the permittivity is a rough one, from a coarse k-mesh that avoids the points of high symmetry.", "Only the nearest neighbours are listed, so longer bonds may be left out.", "The remaining notes are on the crystal's structure and ground state.", "r²SCAN puts Cu's and Ag's filled d levels too high, so such a compound's gap is typically 0.6 to 1.1 eV too narrow, and can close."], "caution": "Some of these results are doubtful; see the notes after them.", "values": {"host_band_gap_eV": 1.0, "stable_charges": [0, -1], "transition_levels": [{"charges": "0/-1", "above_valence_band_eV": null, "below_conduction_band_eV": null}]}, "structure": {"cell": {"a": 5.125, "b": 8.054, "c": 13.437}, "sites": [["Bi", "4a", 0.0879, 0.1216, 0.1326], ["Cu", "4a", 0.0301, 0.1147, 0.4393], ["Pd", "4a", 0.0068, 0.6342, 0.7503], ["Se", "4a", 0.2284, 0.1331, 0.9124], ["Se", "4a", 0.2331, 0.6331, 0.9142], ["Se", "4a", 0.2463, 0.3822, 0.7026]], "relaxed_in": "r²SCAN", "starting_structure": "a measured one from the Crystallography Open Database"}, "ground_state": {"method": "r²SCAN", "program": "our DFT code", "energy_above_hull_meV_per_atom": 0, "magnetic_order": "none"}, "notes_on_the_results": {"notes": ["VASP then ran HSE06 on two of the defect's structures and on the perfect cell, with the atoms held. Those are the states that were stable in r²SCAN or might become so, and the hybrid hasn't tested any other charge. The valence-band top is the perfect cell's highest level, moved by HSE06's own step from its k-point to the true top, and the gap of 1.0 eV is HSE06's by our DFT code. These values leave out spin–orbit coupling, which narrows the ground state's gap by 0.09 eV. The step from the perfect cell's highest filled level to the valence-band top is 0.14 eV, by two HSE06 runs in our DFT code on r²SCAN's structures: the perfect supercell at its one k-point, and the crystal's own cell on a k-mesh. Having only one k-point shifts that level, usually downwards through the exact exchange, and counting the step from it cancels that error.", "A carrier is widely spread in the hybrid. In so small a cell its exchange with itself and the size correction then make its level too deep, so that isn't settled. In our tests such acceptors came out 0.15 to 0.35 eV deeper than measured.", "As the Fermi level rises through the gap, the defect's charge goes from 0 to −1. (0/−1) isn't settled, and came out 0.16 eV above the valence-band top and 0.84 eV below the conduction-band bottom. No positive state was found to be stable in the gap.", "Counting from the valence-band top, the study from r²SCAN's energies, in the same gap, has (0/−1) shallow, about 0.012 eV from the valence-band top by a hydrogen-like model.", "At a charge of −1, it has 4 Se at 2.78 to 3.12 Å and 2 Pd at 3.24 to 3.31 Å, where Bi had 4 Se at 2.77 to 3.05 Å and 2 Pd at 3.27 to 3.37 Å. At a charge of 0, with one unpaired electron, it has 4 Se at 2.78 to 3.12 Å and 2 Pd at 3.24 to 3.30 Å, where Bi had 4 Se at 2.77 to 3.05 Å and 2 Pd at 3.27 to 3.37 Å.", "At a charge of 0 a carrier has a wide orbital, which in so small a cell gains up to 0.12 eV too much by exchange with itself, so it may be bound that much less.", "The remaining notes are on the crystal's structure and ground state.", "The ground state's band edges weren't searched for again with spin–orbit coupling, so its gap with that may be too wide."]}, "run_times": {"this_property": ["Our DFT code, HSE06 single point with band energies (24 atoms, 30 k-points, bands at 9 k-points): 12 min on 32 vCPUs (AMD EPYC).", "Our DFT code, r²SCAN single point with band energies (24 atoms, 54 k-points, bands at 4 k-points): 23 s on 16 vCPUs (AMD EPYC).", "Our DFT code, r²SCAN DFPT permittivity and Born charges with their ground state (24 atoms, 30 k-points): 36 min on 16 vCPUs (AMD EPYC).", "Our DFT code, r²SCAN DFPT Γ-point phonons with their ground state (24 atoms, 30 k-points): 6.2 h on 16 vCPUs (AMD EPYC).", "pydefect, finite-size charge corrections, 8 runs: 2 s each on 4 vCPUs (AMD EPYC), summing to 16 s.", "Our DFT code, HSE06 single point of the perfect supercell for the step to the valence-band top (48 atoms, 1 k-point): 34 s on 16 vCPUs (Intel Xeon).", "Our DFT code, HSE06 single point with band edges for the step to the valence-band top (24 atoms, 30 k-points): 3.1 min on 16 vCPUs (Intel Xeon).", "Its runs, timed or not, include those on the perfect crystal, and the semilocal search for the defect's structures."]}}